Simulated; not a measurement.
{"formula": "Rb2ReOCl5", "space_group": "I4mm", "property": "electric field gradients and quadrupole couplings", "method": {"name": "r²SCAN+rVV10", "program": "dft", "known_error": "In our tests on 74 crystals, 83 quadrupole couplings of various elements lay typically 10% from the measured ones, and within 25% four times in five, though small ones can be far off."}, "notes": ["The gradients are for atoms at rest. Vzz is the tensor's principal value of largest size. A coupling is the size of eQVzz/h, for the isotope's tabulated quadrupole moment Q (Stone, IAEA, INDC(NDS)-0833, 2021). A site's number counts its element's sites in the structure's order. The gradients are calculated with harder PAW data than usual, which can change the gradients at elements other than Re by about a tenth.", "Spin–orbit coupling is left out, which can move the gradients at and beside Re. In our tests it moved some heavy elements' by next to nothing, and Bi's in Bi₂Se₃ by over half."], "caution": "The crystal's structure or ground state is in some doubt; see the notes after the results.", "structure": {"cell": {"a": 7.092, "c": 9.222}, "sites": [["Rb", "4b", 0, 0.5, 0], ["Re", "2a", 0, 0, 0.2268], ["O", "2a", 0, 0, 0.0449], ["Cl", "2a", 0, 0, 0.4929], ["Cl", "8c", 0.2371, 0.2371, 0.25]], "relaxed_in": "r²SCAN+rVV10", "starting_structure": "a calculated one from the Alexandria database"}, "values": {"sites": {"Rb": {"Vzz_1e21_V_per_m2": 2.44, "asymmetry": 0.22, "isotope": "87Rb", "quadrupole_coupling_size_MHz": 7.87, "highest_NQR_line_MHz": 3.96}, "Re": {"Vzz_1e21_V_per_m2": 23.0, "asymmetry": 0.0, "Vzz_axis": "along c (towards a neighbouring O)", "isotope": "187Re", "quadrupole_coupling_size_MHz": 1077, "highest_NQR_line_MHz": 323}, "O": {"Vzz_1e21_V_per_m2": -6.79, "asymmetry": 0.0, "isotope": "17O", "quadrupole_coupling_size_MHz": 4.2, "highest_NQR_line_MHz": 1.26}, "Cl1": {"Vzz_1e21_V_per_m2": 7.47, "asymmetry": 0.0, "isotope": "35Cl", "quadrupole_coupling_size_MHz": 14.7, "highest_NQR_line_MHz": 7.37}, "Cl2": {"Vzz_1e21_V_per_m2": 16.4, "asymmetry": 0.29, "isotope": "35Cl", "quadrupole_coupling_size_MHz": 32.5, "highest_NQR_line_MHz": 16.5}}}, "ground_state": {"method": "r²SCAN+rVV10", "program": "dft", "energy_above_hull_meV_per_atom": 49, "magnetic_order": "none"}, "notes_on_the_results": {"notes": ["By Löwdin's projections, Re's d orbitals hold 5.20 electrons, and dxy + dx²−y² − (dxz + dyz)/2 − dz² is +1.15, with z along the axis of Vzz. These counts move charge from anions to cations, so they compare only between sites with like neighbours, and to about 0.03 electron. A positive imbalance makes Vzz more positive, but uneven p orbitals, which aren't counted, often outweigh it.", "The remaining notes are on the crystal's structure and ground state.", "At its size, the gap in r²SCAN+rVV10 is typically 20 to 40% too narrow, by our tests, and can be under half the real one."]}, "run_times": {"this_property": ["r²SCAN+rVV10 single point with electric field gradients (9 atoms, 192 k-points, 800 eV cutoff): 71 s on 4 vCPUs (Intel Xeon).", "r²SCAN+rVV10 single point (9 atoms, 192 k-points): 35 s on 4 vCPUs (Intel Xeon).", "Together these used 7.1 vCPU-minutes."]}}